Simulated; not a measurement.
{"formula": "Ni2RuS4", "space_group": "Imma", "property": "Mössbauer parameters", "of": {"nucleus": "99Ru"}, "method": {"name": "r²SCAN", "program": "dft", "known_error": "In our tests its isomer shifts missed 11 measured ones by 0.06 mm/s on average, of a range of 1.9."}, "notes": ["The parameters are for atoms at rest. Velocities are for the γ ray of 89.4 keV. The coupling is eQVzz, for the excited level's tabulated quadrupole moment Q of +231 mb (Stone, IAEA, INDC(NDS)-0833, 2021).", "The hyperfine field rests on the calculated magnetic order, leaves out its orbital and dipolar parts, which can be as large, and isn't given as a value. In our tests on two oxides, with parallel spins, it was 0.9 and 2.9 times the measured one.", "The isomer shift is against Ru metal, from the density at the nucleus by a straight line that is fitted to the measured shifts of 11 sites. Four of those are complex ions, which we calculated in salts of our own choice. We haven't compared this nucleus's calculated couplings with measured ones.", "The gradients are those of the magnetic state, whose order, uneven filling of the orbitals or slight distortion can give a site a gradient or an asymmetry that the structure's symmetry forbids.", "The gradient at Ru depends on how its open d shell is filled, which spin–orbit coupling, left out here, can change. In our tests on four salts of Fe with nearly degenerate d orbitals, the splittings were mostly 1.6 to 3 times too large.", "The remaining notes are on the crystal's structure and ground state.", "r²SCAN can give a metal moments that are too large, or that the real one lacks, and can choose the wrong order."], "caution": "The crystal's structure or ground state is in some doubt; see the notes after the results.", "structure": {"cell": {"a": 6.579, "b": 6.843, "c": 9.623}, "sites": [["Ni", "4a", 0, 0, 0], ["Ni", "4e", 0, 0.25, 0.6279], ["Ru", "4c", 0.25, 0.25, 0.25], ["S", "8h", 0, 0.0048, 0.2395], ["S", "8i", 0.2358, 0.25, 0.0047]], "relaxed_in": "r²SCAN", "starting_structure": "a calculated one from the Alexandria database"}, "values": {"sites": {"Ru": {"isomer_shift_mm_per_s": -0.38, "quadrupole_coupling_mm_per_s": -0.63, "Vzz_1e21_V_per_m2": -8.09, "asymmetry": 0.45, "Vzz_axis": "at 75° to its shortest bond (to S)", "contact_hyperfine_field_T": null}}}, "ground_state": {"method": "r²SCAN", "program": "dft", "energy_above_hull_meV_per_atom": 96, "magnetic_order": "ferrimagnetic", "kind_of_order_is_decided_in_this_method": false}, "notes_on_the_results": {"notes": ["At Ru the calculation gives a contact hyperfine field of +0.4 T, counted as positive along the crystal's net spin moment.", "By Löwdin's projections, Ru's d orbitals hold 7.12 electrons, and dxy + dx²−y² − (dxz + dyz)/2 − dz² is −0.22, with z along the axis of Vzz. These counts move charge from anions to cations, so they compare only between sites with like neighbours, and to about 0.03 electron. A positive imbalance makes Vzz more positive, but uneven p orbitals, which aren't counted, often outweigh it.", "The remaining notes are on the crystal's structure and ground state.", "The magnetic order is undecided, since the lowest states are too close to rank with confidence.", "The ground state leaves out spin–orbit coupling, which is strong on Ru, and can change or remove the moments, and with them the order and any gap."]}, "run_times": {"this_property": ["r²SCAN single point with electric field gradients, 2 runs (14 atoms, spin-polarised): 66 s (432 k-points) and 84 s (10×10×10 k-mesh) on 16 vCPUs.", "r²SCAN single point (14 atoms, 432 k-points, spin-polarised): 43 s on 16 vCPUs (AMD EPYC).", "Together these used 51 vCPU-minutes."]}}